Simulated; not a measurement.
{"formula": "NaAlSe2", "space_group": "I4/mcm", "property": "Seebeck coefficient against doping and temperature", "of": {"carriers": "electrons"}, "method": {"name": "Boltzmann equation at a constant relaxation time, on HSE06's bands with spin–orbit coupling, as our own script fitted them to its levels and r²SCAN's", "program": "The DFT code and BoltzTraP2 26.3.1", "known_error": "In our only tests with gaps over 1 eV in r²SCAN, on three oxides and TiCoSb, whose gaps reach 2.2 eV, it fell short of all 14 measured coefficients, typically by a third."}, "notes": ["BoltzTraP2 interpolated the bands from 179 k-points that symmetry leaves distinct, and misses further points near the edges by about 1 meV.", "Each mass is that of one parabolic band with as many electrons and the same conductivity or Seebeck coefficient.", "The values without an axis are for grains of all orientations side by side.", "While one sign of carrier conducts, the coefficient depends on how the relaxation time changes with energy, and not on its length. The second set of values has scattering in proportion to the density of states, which in doped crystals missed measurements by more, nearly always falling short, and sometimes had the wrong sign.", "Doping only moves the Fermi level in the static crystal's bands, which is crude at 10²¹ per cm³. Phonon drag and polarons are left out, and whether the crystal can be so doped or so heated isn't calculated.", "The remaining notes are on the crystal's structure and ground state.", "A real form can lie above another if it is made at high pressure or temperature. DFT can also misrank two forms, as r²SCAN puts rutile above anatase, and hcp Co above bcc.", "The gap in r²SCAN is typically 20 to 30% too narrow, by our tests."], "caution": "Some of these results are doubtful; see the notes after them.", "structure": {"cell": {"a": 7.64, "c": 6.339}, "sites": [["Na", "4a", 0, 0, 0.25], ["Al", "4b", 0, 0.5, 0.25], ["Se", "8h", 0.1681, 0.6681, 0]], "relaxed_in": "r²SCAN", "starting_structure": "a calculated one from the Materials Project"}, "values": {"net_doping_per_cm3": [1e+18, 1e+19, 1e+20, 1e+21], "seebeck_coefficient_microvolt_per_K": {"300 K": [-292, -119, -31, null], "600 K": [-381, -193, -61, null], "900 K": [-436, -244, -92, null]}, "seebeck_coefficient_with_scattering_by_density_of_states_microvolt_per_K": {"300 K": [-244, -84, -13, null], "600 K": [-330, -147, -29, null], "900 K": [-381, -191, -45, null]}, "seebeck_coefficient_by_axis_microvolt_per_K": {"a": {"300 K": [-292, -120, -31, null], "600 K": [-382, -194, -62, null], "900 K": [-437, -245, -93, null]}, "c": {"300 K": [-291, -118, -29, null], "600 K": [-380, -192, -58, null], "900 K": [-434, -242, -91, null]}}, "conductivity_over_relaxation_time_1e18_per_ohm_m_s": {"300 K": [0.13, 1.3, 11, null], "600 K": [0.13, 1.2, 11, null], "900 K": [0.12, 1.2, 10, null]}, "conductivity_over_relaxation_time_by_axis_1e18_per_ohm_m_s": {"a": {"300 K": [0.13, 1.3, 11, null], "600 K": [0.13, 1.2, 11, null], "900 K": [0.12, 1.2, 10, null]}, "c": {"300 K": [0.14, 1.3, 11, null], "600 K": [0.13, 1.3, 10, null], "900 K": [0.12, 1.2, 10, null]}}, "fermi_level_above_the_conduction_band_bottom_eV": {"300 K": [-0.02, 0.07, 0.34, null], "600 K": [-0.1, 0.04, 0.33, null], "900 K": [-0.2, 0.0, 0.32, null]}, "conductivity_mass_in_electron_masses": {"300 K": [0.21, 0.22, 0.26, null], "600 K": [0.22, 0.23, 0.26, null], "900 K": [0.23, 0.24, 0.27, null]}, "seebeck_mass_in_electron_masses": {"300 K": [0.21, 0.21, 0.22, null], "600 K": [0.21, 0.21, 0.22, null], "900 K": [0.21, 0.21, 0.23, null]}, "highest_power_factor_over_relaxation_time_1e10_W_per_m_K2_s": {"300 K": 1.8, "600 K": 5.1, "900 K": 9.4}, "doping_at_that_power_factor_per_cm3": {"300 K": 9e+18, "600 K": 2e+19, "900 K": 2e+20}, "seebeck_coefficient_at_that_power_factor_microvolt_per_K": {"300 K": -129, "600 K": -136, "900 K": -70}, "with_a_coefficient_of_at_least_100_microvolt_per_K": {"highest_power_factor_over_relaxation_time_1e10_W_per_m_K2_s": {"900 K": 9.2}, "doping_at_that_power_factor_per_cm3": {"900 K": 5e+19}, "seebeck_coefficient_at_that_power_factor_microvolt_per_K": {"900 K": -133}}, "gap_of_these_bands_eV": 3.21}, "ground_state": {"method": "r²SCAN", "program": "dft", "energy_above_hull_meV_per_atom": 24, "magnetic_order": "none"}, "notes_on_the_results": {"notes": ["The bands are r²SCAN's, corrected by a fit to HSE06's own levels at 42 k-points. Near the edges the fit misses a point that is left out of it by about 1 meV, on average.", "The bands have a gap of 3.21 eV, against a gap of 2.98 eV in r²SCAN with spin–orbit coupling.", "Within 0.3 eV of their bottom, the conduction bands have minima at Γ (one valley).", "A null Seebeck coefficient at one doping is where the Fermi level would lie over 0.5 eV beyond the gap, which wasn't calculated.", "The highest power factor is sought among the dopings of 10¹⁷ to 10²¹ per cm³ that give the coefficient the carriers' own sign, and leave the Fermi level within 0.5 eV of the gap. At 900 K it is still rising at one of those limits. At 900 K its coefficient is under 100 μV/K in size, so the carriers' own conduction of heat would leave a poor thermoelectric.", "The remaining notes are on the crystal's structure and ground state.", "The crystal lies 24 meV per atom above another structure of this formula, one from our own calculations in space group I-42d."]}, "run_times": {"this_property": ["r²SCAN+SOC single point with band energies, 3 runs (8 atoms, 45 k-points): from 6 s (bands at 30 k-points) to 15 s (bands at 92 k-points) on 16 vCPUs, summing to 34 s.", "r²SCAN+SOC single point with band energies, 3 runs (8 atoms, 45 k-points): from 10 s (bands at 6 k-points) to 10 s (bands at 7 k-points) on 4 vCPUs, summing to 30 s.", "Gaussian-process model of a hybrid's correction to the bands, 3 runs: 1 to 2 s each on 4 vCPUs (AMD EPYC), summing to 5 s.", "HSE06+SOC single point with band energies, 2 runs (8 atoms, 3×3×3 k-mesh, light settings): 49 s (bands at 20 k-points) and 49 s (bands at 16 k-points) on 16 vCPUs (AMD EPYC).", "BoltzTraP2, band interpolation and Boltzmann transport (8 atoms, 7 bands, 179 irreducible k-points): 6 s on 4 vCPUs (AMD EPYC).", "BoltzTraP2, band interpolation and search for valleys (8 atoms, 7 bands, 179 irreducible k-points): 3 s on 4 vCPUs (AMD EPYC).", "Together these used 38 vCPU-minutes."]}}